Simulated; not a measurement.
{"formula": "BaLaMgRuO6", "space_group": "I-4", "property": "electric field gradients and quadrupole couplings", "method": {"name": "r²SCAN", "program": "dft", "known_error": "In our tests on 74 crystals, none a known magnet or with a U, 83 quadrupole couplings lay typically 10% from the measured ones, but small ones can be far off, and in four salts with nearly degenerate d orbitals Fe's Mössbauer splittings were mostly 1.6 to 3 times too large."}, "notes": ["The gradients are for atoms at rest. Vzz is the tensor's principal value of largest size. A coupling is the size of eQVzz/h, for the isotope's tabulated quadrupole moment Q (Stone, IAEA, INDC(NDS)-0833, 2021). A site's number counts its element's sites in the structure's order.", "The gradients are those of the magnetic state, whose order, uneven filling of the orbitals or slight distortion can give a site a gradient or an asymmetry that the structure's symmetry forbids. Where it makes a site's atoms differ, the largest is given. An NQR line leaves out the hyperfine field of that order, which would split it.", "The remaining notes are on the crystal's structure and ground state.", "r²SCAN can choose the wrong magnetic order, or give one to a crystal that really has none."], "caution": "The crystal's structure or ground state is in some doubt; see the notes after the results.", "structure": {"cell": {"a": 5.605, "c": 8.063}, "sites": [["Ba", "2a", 0, 0, 0], ["La", "2b", 0, 0, 0.5], ["Mg", "2c", 0, 0.5, 0.25], ["Ru", "2d", 0, 0.5, 0.75], ["O", "4f", 0, 0.5, 0.5074], ["O", "8g", 0.2007, 0.215, 0.7346]], "relaxed_in": "r²SCAN", "starting_structure": "a calculated one from the Materials Project"}, "values": {"sites": {"Ba": {"Vzz_1e21_V_per_m2": -6.15, "asymmetry": 0.05, "isotope": "137Ba", "quadrupole_coupling_size_MHz": 35.1, "highest_NQR_line_MHz": 17.6}, "La": {"Vzz_1e21_V_per_m2": -11.7, "asymmetry": 0.01, "Vzz_axis": "along c", "isotope": "139La", "quadrupole_coupling_size_MHz": 58.5, "highest_NQR_line_MHz": 12.5}, "Mg": {"Vzz_1e21_V_per_m2": 0.158, "asymmetry": 0.02, "isotope": "25Mg", "quadrupole_coupling_size_MHz": 0.761, "highest_NQR_line_MHz": 0.228}, "Ru": {"Vzz_1e21_V_per_m2": -0.53, "asymmetry": 0.06, "isotope": "101Ru", "quadrupole_coupling_size_MHz": 5.92, "highest_NQR_line_MHz": 1.77}, "O1": {"Vzz_1e21_V_per_m2": 5.64, "asymmetry": 0.64, "isotope": "17O", "quadrupole_coupling_size_MHz": 3.49, "highest_NQR_line_MHz": 0.981}, "O2": {"Vzz_1e21_V_per_m2": 6.1, "asymmetry": 0.42, "isotope": "17O", "quadrupole_coupling_size_MHz": 3.77, "highest_NQR_line_MHz": 1.1}}}, "ground_state": {"method": "r²SCAN", "program": "dft", "energy_above_hull_meV_per_atom": 14, "magnetic_order": "antiferromagnetic"}, "notes_on_the_results": {"notes": ["The remaining notes are on the crystal's structure and ground state.", "Without a U, the gap in r²SCAN of a compound with moments on an open d shell can be several times too narrow.", "The ground state leaves out spin–orbit coupling, which is strong on Ru, and can change or remove the moments, and with them the order and any gap."]}, "run_times": {"this_property": ["r²SCAN single point with electric field gradients (20 atoms, 150 k-points, spin-polarised): 39 s on 16 vCPUs (AMD EPYC)."]}}